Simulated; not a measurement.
{"formula": "MnSc2Se4", "space_group": "Fd-3m", "property": "electronic permittivity and Born charges", "method": {"name": "HSE06 perturbation theory, with the ions held, on the structure from r²SCAN, in its magnetic order and averaged over that order's domains", "program": "dft", "known_error": "In our tests of HSE06 on 15 magnetic insulators, beside four in which it gave no value or didn't finish, the electronic permittivity was typically 6% from the measured one, and no crystal's mean error was much over 10%, except in two compounds of Eu, whose values were 20 and 51% too high."}, "notes": ["The structure's stability wasn't tested in HSE06.", "The remaining notes are on the crystal's structure and ground state.", "r²SCAN can choose the wrong magnetic order, or give one to a crystal that really has none."], "caution": "Some of these results are doubtful; see the notes after them.", "values": {"electronic_permittivity": null, "refractive_index": null, "principal_refractive_indices": null, "birefringence": null, "reflectance_below_the_gap": null, "electronic_polarisability_Å3_per_formula_unit": null, "electronic_permittivity_tensor": null, "born_charges_e": null}, "structure": {"origin_choice": 2, "cell": {"a": 11.119}, "sites": [["Mn", "8a", 0.125, 0.125, 0.125], ["Sc", "16d", 0.5, 0.5, 0.5], ["Se", "32e", 0.2564, 0.2564, 0.2564]], "relaxed_in": "r²SCAN", "starting_structure": "a calculated one from the Materials Project"}, "ground_state": {"method": "r²SCAN", "program": "dft", "energy_above_hull_meV_per_atom": 0, "magnetic_order": "antiferromagnetic"}, "notes_on_the_results": {"notes": ["The numbers that follow are only as calculated, and are too unsure to count as results. The response to a field didn't converge with the k-points of our usual mesh, and a run on a finer one gave no result.", "Electronic permittivity ε∞, with the ions held: 6.65. Well below the gap and above the vibrations, the mean gives a refractive index of 2.578.", "Born charges in e, as means over directions: Mn +2.42, Sc +3.55 (principal values +2.92, +2.92 and +4.81), Se −2.38 (principal values −2.66, −2.24 and −2.24).", "Where the gap without exact exchange is narrow or closed, as it is here, HSE06's electronic permittivity can be far off.", "The remaining notes are on the crystal's structure and ground state.", "Without a U, the gap in r²SCAN of a compound with moments on an open d shell can be several times too narrow."]}, "run_times": {"this_property": ["HSE06 single point (28 atoms, 18 k-points, spin-polarised): 82 s on 16 vCPUs (AMD EPYC).", "HSE06 DFPT permittivity and Born charges with their ground state (28 atoms, 18 k-points, spin-polarised): 4.4 h on 32 vCPUs (AMD EPYC).", "PBEsol+U single point (28 atoms, 18 k-points, spin-polarised): 29 s on 4 vCPUs (AMD EPYC).", "PBEsol+U single point (28 atoms, 64 k-points, spin-polarised): 32 s on 16 vCPUs (AMD EPYC).", "PBEsol+U single point with band energies, 2 runs (28 atoms, 64 k-points, spin-polarised): 33 s (bands at 7 k-points) and 1.7 min (bands at 104 k-points) on 16 vCPUs (AMD EPYC).", "HSE06 DFPT permittivity and Born charges with their ground state, unfinished (28 atoms, 64 k-points, spin-polarised): 13 h on 32 vCPUs (AMD EPYC).", "Together these used 553 vCPU-hours."]}}